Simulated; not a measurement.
{"formula": "Ce4PuO10", "space_group": "I4/mmm", "property": "altermagnetism and spin splitting", "method": {"name": "r²SCAN+U (U = 1 eV on Ce and 1 eV on Pu)", "program": "dft", "known_error": "Its classing of a given order agreed with a second analysis for all 137 antiferromagnets in our tests, so it is as sure as the calculated order and structure."}, "notes": ["In the calculated order, spins are opposed in half of the Pu–Pu pairs at 3.84 Å and in all at 5.43 Å. The real crystal's pattern can be another.", "The values leave out spin–orbit coupling.", "The remaining notes are on the crystal's structure and ground state.", "The moments on plutonium are the spins alone, without the orbital moment, which opposes the spin and is usually as large or larger. The real moments on plutonium, and their order, may be quite different, or they may vanish.", "In our tests on UO₂, CeO₂ and CeF₃, the gap in r²SCAN+U was about 1 to 3 eV too narrow (against the measured gaps in Chen and Kaltsoyannis, J. Phys. Chem. C 126, 11426, 2022; Lukens et al., Chemical Science, 2023; and Itoh et al., Journal of Luminescence, 2009).", "With spin–orbit coupling a gap in r²SCAN+U is usually too narrow, so it needn't be nearer the real one than the gap without.", "r²SCAN+U can choose the wrong magnetic order, or give one to a crystal that really has none."], "caution": "The crystal's structure or ground state is in some doubt; see the notes after the results.", "structure": {"cell": {"a": 3.842, "c": 27.166}, "sites": [["Ce", "4e", 0, 0, 0.1999], ["Ce", "4e", 0, 0, 0.4002], ["Pu", "2a", 0, 0, 0], ["O", "4d", 0, 0.5, 0.25], ["O", "8g", 0, 0.5, 0.0495], ["O", "8g", 0, 0.5, 0.1498]], "relaxed_in": "r²SCAN+U (U = 1 eV on Ce and 1 eV on Pu)", "starting_structure": "a guess, made by putting other elements into another crystal's structure, and relaxing or resizing it with learned potentials"}, "values": {"is_altermagnet": false, "largest_spin_moment_within_a_sphere_μB": 3.62}, "ground_state": {"method": "r²SCAN+U", "program": "dft", "energy_above_hull_meV_per_atom": 1, "magnetic_order": "antiferromagnetic"}, "notes_on_the_results": {"notes": ["It isn't an altermagnet, since a translation takes one spin's atoms to the other's, which makes the two spins' bands the same at every k-point. None of the orders that were searched is one.", "The remaining notes are on the crystal's structure and ground state.", "An order of the f orbitals strains the crystal by up to 0.2% and shifts atoms by up to 0.03 Å, which is averaged out in the structure that is given."]}}